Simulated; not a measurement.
{"formula": "Zr3Rh4P4", "space_group": "Immm", "property": "optical response and colour of a metal", "method": {"name": "r²SCAN", "program": "dft", "known_error": "In our tests on 21 metals, its reflectance near 633 nm missed the measured one by 4 percentage points in the median, but by 19 to 28 in copper, TiN and AuAl₂, and in an earlier test by 38 in VN."}, "notes": ["The spectrum is that of independent particles, without local fields or spin–orbit coupling. The free electrons' damping isn't calculated, but taken as 0.1 eV. The transitions between bands are smeared by 0.1 eV, and their lifetimes, which would smooth peaks and dips, are left out.", "A reflectance is a flat surface's at normal incidence, and the colour is that of its mirror reflection in daylight. They and ε are means over polarisations. The film is free-standing and has that mean ε, and the sunlight is AM1.5G. The sphere is far smaller than the wavelength, and a value for a range is a mean over photon energy.", "The lowest plasmon is taken as the first energy at which ε₁ rises through zero with an ε₂ under 2, or under 5 if that zero is sharp. The strongest peak of energy loss can lie far higher. Over 8 eV ε₁ often grazes zero, so the plasmon can be many eV wide, and another zero could have counted. Its energy hasn't been tested against measurement."], "values": {"unscreened_plasma_energy_of_free_electrons_eV": 2.16, "least_unscreened_plasma_energy_over_polarisations_eV": 1.42, "polarisation_of_plasmon_and_onset": "along b", "lowest_plasmon_eV": 20.77, "interband_onset_eV": null, "reflectance_percent": {"450 nm": 50, "550 nm": 50, "633 nm": 50, "650 nm": 49}, "permittivity_at_633_nm": {"ε1": 11, "ε2": 22}, "interband_ε2": {"0.5 eV": 50, "0.75 eV": 37, "1 eV": 28, "1.25 eV": 22, "1.5 eV": 22, "2 eV": 23, "3 eV": 17, "5 eV": 10}, "colour_CIELAB": {"L*": 76, "a*": 1, "b*": 1, "C*": 1}, "sunlight_absorbed_by_an_opaque_piece_percent": 48, "daylight_through_a_10_nm_film_percent": 22, "width_of_hyperbolic_range_eV": 0.0, "absorption_of_a_small_sphere_in_water_um2_per_um3": {"400 to 700 nm": 11, "700 to 1350 nm": 4.7}, "mean_interband_ε2_from_800_to_2500_nm": 30}, "structure": {"cell": {"a": 3.857, "b": 6.793, "c": 12.708}, "sites": [["Zr", "2a", 0, 0, 0], ["Zr", "4j", 0.5, 0, 0.3815], ["Rh", "8l", 0, 0.2953, 0.3252], ["P", "4h", 0, 0.2054, 0.5], ["P", "4i", 0, 0, 0.2165]], "relaxed_in": "r²SCAN", "starting_structure": "a calculated one from the Alexandria database"}, "ground_state": {"method": "r²SCAN", "program": "dft", "energy_above_hull_meV_per_atom": 93, "magnetic_order": "none"}, "notes_on_the_results": {"notes": ["The free electrons' plasma energy is 2.16 eV (2.4 along a, 2.5 along b and 1.4 along c). The plasmon is given for light polarised along b, where the crystal conducts best. That polarisation's ε₁ first rises through zero at 0.41 eV, but with an ε₂ of 74 that is too damped to count as a plasmon. The lowest zero that is sharp, or has little loss, is the plasmon at 20.77 eV.", "For light polarised along b, the ε₂ of the transitions between bands is already over 1 at 0.3 eV, the lowest energy that is looked at, so no onset is given. A clear window, in which it stays under 1 just above the plasmon, is looked for only where the plasmon lies under 5 eV.", "At 633 nm, by axis, ε is 9.8 + 19i along a, 11 + 30i along b and 11 + 17i along c. Depending on the polarisation, it reflects 47% along a, 56% along b and 46% along c, a contrast of 10 points.", "The absorption of a small sphere of it in water has no strong, clear peak between 0.5 and 5 eV, but rises to 45 μm² per μm³ by 5 eV. The sphere's plasmon needs ε₁ near −3.5 and a small ε₂.", "From 4.57 eV to 5.61 eV, ε₁ is negative for one polarisation and positive for another, and that is the widest of several such stretches. But to count as hyperbolic it has to be larger in size than ε₂ in both, and no such range is 0.05 eV wide. Within that stretch it comes nearest at 5.04 eV, where ε is 1.1 + 11i along a, 1.4 + 9.7i along b and −1.5 + 10i along c."]}, "run_times": {"this_property": ["r²SCAN single point with independent-particle optics (11 atoms, 432 k-points, 149 bands, k·p interpolation between the k-points): 3.7 min on 4 vCPUs (Intel Xeon)."]}}